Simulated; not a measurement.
{"series": "on α-cristobalite SiO₂(101) with 4.9 single silanols per nm²: first Si(NMe₂)₂L₂ binds at O–H and loses NMe₂ as HNMe₂; and in this step O₃ enters the grafted atom's bond to L", "what_changes": "the ligand L", "about": "These values are gathered from the members' own records, and the series may have further members that aren't given here. A pair of members is compared in the methods that have both. The methods disagree on it if two put it in opposite orders, each by more than any stated margin, and it's otherwise too close to tell if one is within that margin. Signs are counted likewise. A percentage is null where the mean size is within the margin. Agreement between methods doesn't show that they're right.", "quantities": [{"quantity": "the adsorption energy, in eV", "methods_and_checks": ["Plane-wave PAW DFT on slabs in the DFT code, with no zero-point terms. A learned potential proposed the structures, r²SCAN+rVV10 converged them, and any other method is a single point on those. This sort of step hasn't been checked against measurements. Where 17 of our saddles' energies from the gas were set against experiments, mostly for small molecules on silicon and metals, r²SCAN+rVV10 was off by 0.38 eV on average (70% of their mean size), and too low in 16. On the same structures the error was 0.30 eV (55%) in rev-vdW-DF2, 0.28 eV (51%) in RPBE. RPBE has no dispersion term, so can put a state that dispersion binds, as it does a large adsorbed molecule, far too high. The methods' agreement is therefore also counted without it."], "members": [{"member": "H", "note": "Its own record lists a doubt.", "r²SCAN+rVV10": -0.57, "HSE06-D3(BJ)": -0.17, "rev-vdW-DF2": -0.55, "RPBE": -0.08, "ωB97M-V": -0.04}, {"member": "Me", "note": "Its own record lists a doubt.", "r²SCAN+rVV10": -0.31, "HSE06-D3(BJ)": -0.17, "rev-vdW-DF2": -0.22, "RPBE": 0.26}], "agreement": {"margin": 0.03, "all methods but RPBE": {"on_each_member's_sign": {"agree": 2, "disagree": 0}, "on_each_pair's_order": {"agree": 0, "disagree": 0, "too_close_to_tell": 1}}, "all methods": {"on_each_member's_sign": {"agree": 1, "disagree": 1}, "on_each_pair's_order": {"agree": 0, "disagree": 0, "too_close_to_tell": 1}}, "HSE06-D3(BJ) against r²SCAN+rVV10": {"on_each_member's_sign": {"agree": 2, "disagree": 0}, "on_each_pair's_order": {"agree": 0, "disagree": 0, "too_close_to_tell": 1}, "mean_difference": 0.27, "mean_absolute_difference_as_percent_of_the_mean_size": 61.4, "mean_absolute_difference_in_changes_between_members_as_percent_of_their_mean_size": 100.0}, "rev-vdW-DF2 against r²SCAN+rVV10": {"on_each_member's_sign": {"agree": 2, "disagree": 0}, "on_each_pair's_order": {"agree": 1, "disagree": 0}, "mean_difference": 0.055, "mean_absolute_difference_as_percent_of_the_mean_size": 12.5, "mean_absolute_difference_in_changes_between_members_as_percent_of_their_mean_size": 26.9}, "RPBE against r²SCAN+rVV10": {"on_each_member's_sign": {"agree": 1, "disagree": 1}, "on_each_pair's_order": {"agree": 1, "disagree": 0}, "mean_difference": 0.53, "mean_absolute_difference_as_percent_of_the_mean_size": 120.5, "mean_absolute_difference_in_changes_between_members_as_percent_of_their_mean_size": 30.8}}}, {"quantity": "the reaction energy, in eV", "methods_and_checks": ["Plane-wave PAW DFT on slabs in the DFT code, with no zero-point terms. A learned potential proposed the structures, r²SCAN+rVV10 converged them, and any other method is a single point on those. This sort of step hasn't been checked against measurements. Where 17 of our saddles' energies from the gas were set against experiments, mostly for small molecules on silicon and metals, r²SCAN+rVV10 was off by 0.38 eV on average (70% of their mean size), and too low in 16. On the same structures the error was 0.30 eV (55%) in rev-vdW-DF2, 0.28 eV (51%) in RPBE. RPBE has no dispersion term, so can put a state that dispersion binds, as it does a large adsorbed molecule, far too high. The methods' agreement is therefore also counted without it."], "members": [{"member": "H", "note": "Its own record lists a doubt.", "r²SCAN+rVV10": -3.99, "HSE06-D3(BJ)": -3.91, "rev-vdW-DF2": -3.54, "RPBE": -2.8, "ωB97M-V": -4.22}, {"member": "Me", "note": "Its own record lists a doubt.", "r²SCAN+rVV10": -3.09, "HSE06-D3(BJ)": -3.0, "rev-vdW-DF2": -2.76, "RPBE": -2.14, "ωB97M-V": -3.3}], "agreement": {"margin": 0.03, "all methods but RPBE": {"on_each_member's_sign": {"agree": 2, "disagree": 0}, "on_each_pair's_order": {"agree": 1, "disagree": 0}}, "all methods": {"on_each_member's_sign": {"agree": 2, "disagree": 0}, "on_each_pair's_order": {"agree": 1, "disagree": 0}}, "HSE06-D3(BJ) against r²SCAN+rVV10": {"on_each_member's_sign": {"agree": 2, "disagree": 0}, "on_each_pair's_order": {"agree": 1, "disagree": 0}, "mean_difference": 0.085, "mean_absolute_difference_as_percent_of_the_mean_size": 2.4, "mean_absolute_difference_in_changes_between_members_as_percent_of_their_mean_size": 1.1}, "rev-vdW-DF2 against r²SCAN+rVV10": {"on_each_member's_sign": {"agree": 2, "disagree": 0}, "on_each_pair's_order": {"agree": 1, "disagree": 0}, "mean_difference": 0.39, "mean_absolute_difference_as_percent_of_the_mean_size": 11.0, "mean_absolute_difference_in_changes_between_members_as_percent_of_their_mean_size": 13.3}, "ωB97M-V against r²SCAN+rVV10": {"on_each_member's_sign": {"agree": 2, "disagree": 0}, "on_each_pair's_order": {"agree": 1, "disagree": 0}, "mean_difference": -0.22, "mean_absolute_difference_as_percent_of_the_mean_size": 6.2, "mean_absolute_difference_in_changes_between_members_as_percent_of_their_mean_size": 2.2}, "RPBE against r²SCAN+rVV10": {"on_each_member's_sign": {"agree": 2, "disagree": 0}, "on_each_pair's_order": {"agree": 1, "disagree": 0}, "mean_difference": 1.07, "mean_absolute_difference_as_percent_of_the_mean_size": 30.2, "mean_absolute_difference_in_changes_between_members_as_percent_of_their_mean_size": 26.7}}}]}